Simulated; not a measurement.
{"formula": "K3Sm(PO4)2", "space_group": "P2_1/m", "property": "lattice thermal conductivity", "of": {"temperature_K": 300}, "method": {"name": "harmonic phonons by finite displacements in r²SCAN", "program": "Our DFT code for the forces and phonopy 4.13 for the interpolation, with our own scripts for the force constants and sums", "known_error": "In our tests of r²SCAN, 11 of 136 crystals with a measured structure had an imaginary mode, and in 7 crystals whose lowest mode was at 20i to 73i cm⁻¹, VASP's lay within 9 cm⁻¹ of it."}, "notes": ["Our tests of these vibrations against measurement had no crystal with a partly filled 4f shell in the core.", "The remaining notes are on the crystal's structure and ground state.", "Sm is calculated as trivalent, with its 4f electrons held in the core, so their moment and levels are left out. Its PAW file is pslibrary's, regenerated with an added f projector that was set by agreement with VASP.", "Sm's empty 4f level may really lie below the conduction band, and narrow the gap.", "The gap in r²SCAN is usually too narrow, unless a real 4f level lies inside it."], "caution": "Some of these results are doubtful; see the notes after them.", "structure": {"cell": {"a": 7.409, "b": 5.638, "c": 9.476, "beta": 90.78}, "sites": [["K", "2e", 0.0069, 0.25, 0.1901], ["K", "2e", 0.2993, 0.25, 0.9176], ["K", "2e", 0.8639, 0.25, 0.5923], ["Sm", "2e", 0.5065, 0.25, 0.2914], ["P", "2e", 0.308, 0.25, 0.5738], ["P", "2e", 0.7333, 0.25, 0.9128], ["O", "2e", 0.2175, 0.25, 0.4254], ["O", "2e", 0.5132, 0.25, 0.5496], ["O", "2e", 0.6762, 0.25, 0.0692], ["O", "2e", 0.9381, 0.25, 0.8991], ["O", "4f", 0.2524, 0.0264, 0.6568], ["O", "4f", 0.3461, 0.5269, 0.1611]], "relaxed_in": "r²SCAN", "starting_structure": "a calculated one from the Materials Project"}, "values": {"conductivity_W_per_m_K": null}, "ground_state": {"method": "r²SCAN", "program": "our DFT code", "energy_above_hull_meV_per_atom": 0, "magnetic_order_without_4f_moments": "none"}, "notes_on_the_results": {"notes": ["No conductivity was calculated, since the Boltzmann equation needs every phonon to be real.", "There are imaginary modes at 4 of the 8 wavevectors that were calculated. The lowest calculated mode is 39i cm⁻¹ at Γ. It has 73% of its kinetic energy on O and 14% on Sm, and moves the atoms mostly along b. O moves furthest. So the crystal would distort at 0 K, unless zero-point motion prevents it. Heat can make such a structure stable, which harmonic phonons can't show."]}, "run_times": {"this_property": ["Our DFT code, r²SCAN single point (28 atoms, 32 k-points): 41 s on 4 vCPUs (Intel Xeon).", "Our DFT code, r²SCAN single point, 214 runs: from 7 s (28 atoms, 32 k-points) to 43 s (56 atoms, 16 k-points) on 16 vCPUs (AMD EPYC), summing to 67 min.", "Our DFT code, r²SCAN DFPT permittivity and Born charges with their ground state (28 atoms, 24 k-points): 2.5 min on 16 vCPUs (AMD EPYC).", "phonopy, phonon spectrum and thermal properties from given force constants (28 atoms): 9 s on 4 vCPUs (AMD EPYC).", "phonopy, phonon density of states from given force constants (28 atoms): 4 s on 4 vCPUs (AMD EPYC).", "Together these used 19 vCPU-hours."]}}